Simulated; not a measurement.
{"formula": "BiIBr4", "space_group": "C2/c", "property": "effective masses", "method": {"name": "r²SCAN+rVV10 without spin–orbit coupling or phonons, as the bare bands' conductivity masses, averaged over each edge's carriers at 300 K", "program": "The DFT code and BoltzTraP2 26.3.1", "known_error": "Without spin–orbit coupling, masses in compounds of Tl, Pb, Bi, Po or At can be far off, and in our tests on two lead chalcogenides were about four times the measured ones or more."}, "notes": ["A carrier's mass is the harmonic mean over directions.", "The distance to the next band is the least at one k-point, among the states within 0.1 eV of the edge.", "Spin–orbit coupling on its heavy atoms can change the masses markedly.", "Coordinates of k are in the reciprocal axes of the conventional cell.", "The remaining notes are on the crystal's structure and ground state.", "The gap of a halide in r²SCAN+rVV10 is typically 25 to 35% too narrow, by our tests.", "With spin–orbit coupling a gap in r²SCAN+rVV10 is usually too narrow, so it needn't be nearer the real one than the gap without."], "caution": "The crystal's structure or ground state is in some doubt; see the notes after the results.", "structure": {"cell": {"a": 6.532, "b": 20.442, "c": 6.994, "beta": 92.8}, "sites": [["Bi", "4e", 0, 0.0588, 0.25], ["I", "4e", 0, 0.6652, 0.25], ["Br", "8f", 0.162, 0.1623, 0.0061], ["Br", "8f", 0.2576, 0.036, 0.5937]], "relaxed_in": "r²SCAN+rVV10", "starting_structure": "a calculated one from the Alexandria database"}, "values": {"electron_mass_mₑ": 1.3, "electron_masses_by_direction_mₑ": {"along [101]": 0.52, "at 3° from [10−1]": 5.8, "along b": 6.3}, "electron_mass_within_layers_mₑ": 0.95, "electron_density_of_states_mass_mₑ": 3.0, "effective_density_of_conduction_states_at_300_K_per_cm3": 1.3e+20, "conduction_bottom_at": "near k = (0.44, 0, 0.02)", "distance_to_the_next_conduction_band_eV": 0.0, "hole_mass_mₑ": 1.7, "hole_masses_by_direction_mₑ": {"along b": 1.2, "at 15° from [101]": 1.6, "at 19° from [10−1]": 3.4}, "hole_mass_within_layers_mₑ": 2.2, "hole_density_of_states_mass_mₑ": 1.7, "effective_density_of_valence_states_at_300_K_per_cm3": 5.5e+19, "valence_top_at": "zone-boundary point k = (0, 1, 0)", "distance_to_the_next_valence_band_eV": 0.27}, "ground_state": {"method": "r²SCAN+rVV10", "program": "dft", "energy_above_hull_meV_per_atom": 50, "magnetic_order": "none"}, "notes_on_the_results": {"notes": ["The remaining notes are on the crystal's structure and ground state.", "The crystal's relaxation moved far from the starting structure."]}, "run_times": {"this_property": ["r²SCAN+rVV10 single point with band energies, 5 runs (12 atoms, 24 k-points): from 7 s (bands at 46 k-points) to 41 s (bands at 320 k-points) on 16 vCPUs, summing to 2.4 min.", "r²SCAN+rVV10 single point with band energies, 2 runs (12 atoms, 24 k-points): 18 s (bands at 5 k-points) and 18 s (bands at 1 k-point) on 4 vCPUs (Intel Xeon).", "BoltzTraP2, band interpolation and Boltzmann transport (12 atoms, 6 bands, 553 irreducible k-points): 15 s on 4 vCPUs (AMD EPYC).", "Together these used 41 vCPU-minutes."]}}